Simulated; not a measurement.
{"formula": "RbH2PO4", "space_group": "I-42d", "property": "formation and cohesive energy", "units": {"formation energy": "eV per atom", "cohesive energy": "eV per atom"}, "notes": ["These energies are for 0 K, without zero-point motion, and without spin–orbit coupling unless their method names it.", "The starting structure is a calculated one from the Materials Project, with 16 atoms in the primitive cell.", "In the real crystal, the H of each of the shortest hydrogen bonds lies in one of two places at random. Here it lies midway between them.", "A method without structure_from relaxed the crystal itself. Its time sums all of its runs on this crystal, with any search of magnetic orders. A method with structure_from starts from that ground state, whose runs its time leaves out, and so does one with relaxed_again_from, which then relaxes the crystal by its own method. Runs on elements and free atoms, which many crystals share, are mostly left out too. Machines differ, so like runs' times can differ severalfold. K-points are counted before symmetry."], "calculated": {"the local density approximation": [{"method": "LDA", "program": "our DFT code", "notes": ["Its PAW files were made for PBE, and in tests two programs' LDA formation energies typically differed by 0.01 eV per atom, and by 0.02 in oxides."], "values": {"formation energy": -2.148}, "vCPU_hours": 0.091, "longest_run": "Our DFT code, LDA relaxation (16 atoms, 45 k-points, 8 steps): 29 s on 4 vCPUs (Intel Xeon)"}], "GGAs": [{"method": "BLYP", "program": "our DFT code", "values": {"formation energy": -1.789}, "vCPU_hours": 0.099, "longest_run": "Our DFT code, BLYP relaxation (16 atoms, 45 k-points, 9 steps): 39 s on 4 vCPUs (Intel Xeon)"}, {"method": "PBE", "program": "our DFT code", "values": {"formation energy": -1.822}, "vCPU_hours": 0.08, "longest_run": "Our DFT code, PBE relaxation (16 atoms, 45 k-points, 7 steps): 26 s on 4 vCPUs (Intel Xeon)"}, {"method": "PBEsol", "program": "our DFT code", "values": {"formation energy": -1.922}, "vCPU_hours": 0.076, "longest_run": "Our DFT code, PBEsol relaxation (16 atoms, 45 k-points, 5 steps): 19 s on 4 vCPUs (Intel Xeon)"}, {"method": "revPBE", "program": "our DFT code", "values": {"formation energy": -1.693}, "vCPU_hours": 0.11, "longest_run": "Our DFT code, revPBE relaxation (16 atoms, 45 k-points, 10 steps): 42 s on 4 vCPUs (Intel Xeon)"}, {"method": "RPBE", "program": "our DFT code", "values": {"formation energy": -1.686}, "vCPU_hours": 0.11, "longest_run": "Our DFT code, RPBE relaxation (16 atoms, 45 k-points, 10 steps): 42 s on 4 vCPUs (Intel Xeon)"}], "GGAs with dispersion forces": [{"method": "BEEF-vdW", "program": "VASP 6.6.1", "values": {"formation energy": -1.777}}, {"method": "optB86b-vdW", "program": "VASP 6.6.1", "values": {"formation energy": -1.902}}, {"method": "optB88-vdW", "program": "VASP 6.6.1", "values": {"formation energy": -1.917}}, {"method": "PBE+D3", "program": "our DFT code", "values": {"formation energy": -1.877}, "vCPU_hours": 0.074, "longest_run": "Our DFT code, PBE+D3 relaxation (16 atoms, 45 k-points, 6 steps): 22 s on 4 vCPUs (Intel Xeon)"}, {"method": "rev-vdW-DF2", "program": "VASP 6.6.1", "values": {"formation energy": -1.888}}, {"method": "revPBE+D3", "program": "our DFT code", "values": {"formation energy": -1.797}, "vCPU_hours": 0.083, "longest_run": "Our DFT code, revPBE+D3 relaxation (16 atoms, 45 k-points, 7 steps): 28 s on 4 vCPUs (Intel Xeon)"}, {"method": "rVV10", "program": "VASP 6.6.1", "values": {"formation energy": -1.873}}, {"method": "vdW-DF-cx", "program": "VASP 6.6.1", "values": {"formation energy": -1.879}}, {"method": "vdW-DF2", "program": "VASP 6.6.1", "values": {"formation energy": -1.818}}, {"method": "vdW-DF3-opt2", "program": "VASP 6.6.1", "values": {"formation energy": -1.919}}], "meta-GGAs": [{"method": "LAK", "program": "VASP 6.6.1", "values": {"formation energy": -1.954}}, {"method": "MS2", "program": "VASP 6.6.1", "values": {"formation energy": -1.809}, "notes_on_the_results": {"notes": ["Its formation energy is from bcc Rb (space group Im-3m), H₂ molecules, black P (space group Cmce; measured enthalpies usually start from red P or else from white P, which lies higher) and O₂ molecules."]}}, {"method": "revTPSS", "program": "VASP 6.6.1", "notes": ["In our tests this functional took one or more elements, which it isn't run on, to energies that seem too low by over 0.1 eV per atom. A compound could do the same."], "values": {"formation energy": -1.756}, "notes_on_the_results": {"notes": ["Its formation energy is from bcc Rb (space group Im-3m), H₂ molecules, black P (space group Cmce; measured enthalpies usually start from red P or else from white P, which lies higher) and O₂ molecules."]}}, {"method": "r²SCAN", "program": "our DFT code", "values": {"formation energy": -1.949, "cohesive energy": 4.47}, "vCPU_hours": 0.11, "longest_run": "Our DFT code, r²SCAN relaxation (16 atoms, 45 k-points, 5 steps): 31 s on 4 vCPUs (Intel Xeon)"}, {"method": "r²SCAN", "program": "VASP 6.6.1", "values": {"formation energy": -1.954, "cohesive energy": 4.46}}, {"method": "r²SCAN+D3", "program": "our DFT code", "values": {"formation energy": -1.979}, "vCPU_hours": 0.1, "longest_run": "Our DFT code, r²SCAN+D3 relaxation (16 atoms, 45 k-points, 6 steps): 29 s on 4 vCPUs (Intel Xeon)"}, {"method": "r²SCAN+D4", "program": "our DFT code", "values": {"formation energy": -1.97}, "vCPU_hours": 0.11, "longest_run": "Our DFT code, r²SCAN+D4 relaxation (16 atoms, 45 k-points, 6 steps): 30 s on 4 vCPUs (Intel Xeon)"}, {"method": "r²SCAN+rVV10", "program": "our DFT code", "values": {"formation energy": -1.986, "cohesive energy": 4.54}, "vCPU_hours": 0.19, "longest_run": "Our DFT code, r²SCAN+rVV10 relaxation (16 atoms, 45 k-points, 7 steps): 66 s on 4 vCPUs (Intel Xeon)"}], "hybrid functionals": [{"method": "B3LYP", "program": "our DFT code", "values": {"formation energy": -1.898}, "vCPU_hours": 1.0, "longest_run": "Our DFT code, B3LYP relaxation (16 atoms, 3×3×3 k-mesh, 5 steps): 3.2 min on 16 vCPUs (Intel Xeon)"}, {"method": "HSE06", "program": "our DFT code", "values": {"formation energy": -1.894}, "vCPU_hours": 0.54, "longest_run": "Our DFT code, HSE06 relaxation (16 atoms, 3×3×3 k-mesh, 5 steps): 83 s on 16 vCPUs (Intel Xeon)"}, {"method": "HSE06+D3", "program": "our DFT code", "values": {"formation energy": -1.956}, "vCPU_hours": 0.92, "longest_run": "Our DFT code, HSE06+D3 relaxation (16 atoms, 3×3×3 k-mesh, 5 steps): 2.3 min on 16 vCPUs (AMD EPYC)"}, {"method": "HSEsol", "program": "our DFT code", "values": {"formation energy": -1.977}, "vCPU_hours": 0.44, "longest_run": "Our DFT code, HSEsol relaxation (16 atoms, 3×3×3 k-mesh, 6 steps): 52 s on 16 vCPUs (AMD EPYC)"}, {"method": "PBE0", "program": "our DFT code", "values": {"formation energy": -1.899}, "vCPU_hours": 1.1, "longest_run": "Our DFT code, PBE0 relaxation (16 atoms, 3×3×3 k-mesh, 5 steps): 3.4 min on 16 vCPUs (Intel Xeon)"}, {"method": "r²SCAN0", "program": "our DFT code", "values": {"formation energy": -1.983}, "vCPU_hours": 0.61, "longest_run": "Our DFT code, r²SCAN0 relaxation (16 atoms, 3×3×3 k-mesh, 6 steps): 89 s on 16 vCPUs (AMD EPYC)"}, {"method": "r²SCANh", "program": "our DFT code", "values": {"formation energy": -1.964}, "vCPU_hours": 0.33, "longest_run": "Our DFT code, r²SCAN relaxation (16 atoms, 45 k-points, 5 steps): 31 s on 4 vCPUs (Intel Xeon)"}]}, "without_a_value": [{"methods": ["AM05 in VASP"], "why": "It ran, and gave no value of this that we count. Its report says: Elemental O couldn't be calculated in AM05, so there is no formation energy."}, {"methods": ["SCAN in VASP"], "why": "Our set-up doesn't run it."}, {"methods": ["OFR2 in VASP"], "why": "Our set-up doesn't run it."}]}